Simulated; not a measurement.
{"formula": "BaCaAg2", "space_group": "P4/mmm", "property": "electric field gradients and quadrupole couplings", "method": {"name": "r²SCAN", "program": "dft", "known_error": "In our tests on 74 crystals, 83 quadrupole couplings of various elements lay typically 10% from the measured ones, and within 25% four times in five, though small ones can be far off."}, "notes": ["The gradients are for atoms at rest. Vzz is the tensor's principal value of largest size. A coupling is the size of eQVzz/h, for the isotope's tabulated quadrupole moment Q (Stone, IAEA, INDC(NDS)-0833, 2021)."], "caution": "Some of these results are doubtful; see the notes after them.", "values": {"sites": {"Ba": {"Vzz_1e21_V_per_m2": -5.99, "asymmetry": 0.0, "Vzz_axis": "along c (towards a neighbouring Ca)", "isotope": "137Ba", "quadrupole_coupling_size_MHz": 34.2, "highest_NQR_line_MHz": 17.1}, "Ca": {"Vzz_1e21_V_per_m2": 2.69, "asymmetry": 0.0, "isotope": "43Ca", "quadrupole_coupling_size_MHz": 2.66, "highest_NQR_line_MHz": 0.569}, "Ag": {"Vzz_1e21_V_per_m2": -1.68, "asymmetry": 0.0}}}, "structure": {"cell": {"a": 3.921, "c": 7.622}, "sites": [["Ba", "1a", 0, 0, 0], ["Ca", "1b", 0, 0, 0.5], ["Ag", "2h", 0.5, 0.5, 0.2999]], "relaxed_in": "r²SCAN", "starting_structure": "a calculated one from the Alexandria database"}, "ground_state": {"method": "r²SCAN", "program": "dft", "energy_above_hull_meV_per_atom": 34, "magnetic_order": "none"}, "notes_on_the_results": {"notes": ["At Ca and Ag, a coarser mesh of k-points may change the gradient by up to a quarter, or by 0.04 × 10²¹ V/m² where it is small."]}, "run_times": {"this_property": ["r²SCAN single point with electric field gradients (4 atoms, 8,712 k-points): 17 s on 16 vCPUs (AMD EPYC).", "r²SCAN single point with electric field gradients (4 atoms, 3,388 k-points): 32 s on 4 vCPUs (AMD EPYC).", "Together these used 6.7 vCPU-minutes."]}}